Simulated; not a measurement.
{"film": "amorphous In–Ga–Zn oxide (In:Ga:Zn = 10:1:1)", "defect": "an oxygen vacancy", "method": "Plane-wave PAW DFT in VASP 6.6.1, with the potentials In_d, Ga_d_GW, Zn, O and H, at 450 eV, in a periodic amorphous cell of about 72 metal atoms, made self-consistent at the one k-point (¼, ¼, ¼). Each run begins with a rough one in PBEsol, which in a charged cell gives a BRMIX warning, as it starts from neutral atoms. Every run is a single point at a structure that r²SCAN relaxed in our DFT code, in a cell that a learned potential had quenched. A defect's structure is a minimum from a search about one site. It needn't be the lowest there, nor its charge the stable one. The cell has one defect for about 100 O, and a uniform background cancels any charge. Its O are matched to the perfect film's by the least movement, which also names any vacant site, and a distance from the defect is from the nearest of that site and its H. r²SCAN and LAK are meta-GGAs, and HSE06 is a screened hybrid. A shift is a core electron's binding energy, as XPS sees it, less its element's mean in the perfect cell. An initial-state shift has no hole, and is that of the depth of r²SCAN's 1s level, for the metals too. A shift with the hole comes from the cost in total energy of taking an electron from one atom's O 1s, In 3d, Ga 2p or Zn 2p shell and out of the cell, while the valence electrons relax, without spin, and the atoms and the other core electrons are held. That cost less the 1s level's depth is set against its mean over eight O, or two atoms of that metal, drawn at random from the perfect cell, and the difference is added to the initial-state shift. A defect's cell is aligned with the perfect one on the levels of the half of the atoms that lie furthest from the defect. The atoms described are any hydroxyl's O, the nearest metal to any H on metal and, where electrons are trapped, the nearby metal or pair of metals whose spheres gain most s electrons in r²SCAN. Beside an H, those must also match the metals that hold the electrons in our DFT code. If that leaves no O or no metal, the most changed one is added, which is that within 4 Å whose 1s level the defect moves most, up or down. In, Ga and Zn count as bonded to O within 2.65, 2.35 and 2.5 Å, and to H within 2.45, 2.2 and 2.25, and H to O within 1.3.", "film's_making": "The film is modelled by 7 cubic, periodic and stoichiometric cells of 177 atoms, with no surface and no hydrogen of their own. A learned potential cooled each from a melt, at 30 K/ps from 1,900 to 700 K, at no pressure. Most compositions were cooled more slowly, but those like this one then tend to crystallise. 1 more of this film's cells was dropped for beginning to crystallise. r²SCAN relaxed the cells to zero pressure, though a cube keeps a shear stress of about 1 GPa, and aged them: it put a vacancy (neutral, and +2) or a proton at each O, or a hydride beside each metal atom, relaxed, undid that and relaxed again, and kept any form that was over 0.04 eV lower with no O–O or metal–metal bond. A wider search can still find lower ones. A sputtered or ALD film isn't made so, and its structure may differ.", "known_errors": "An initial-state shift can have the wrong sign beside a defect: in our first 450 or so defects, r²SCAN's hole added 0.4 to 1.0 eV at a hydroxyl, and took 0.3 to 1.0 eV from a metal with trapped electrons, 0.2 ± 0.1 from a hydride's metal and 0.1 ± 0.2 from an O beside a vacancy. Beside a charged defect that was alone, with no free carriers, the shifts would be roughly 0.2 eV higher for each positive charge and lower for each negative one, which can be 100% of them, and that isn't added. The few drawn atoms leave the zero of the shifts with a hole unsure by about 0.04 eV, or 8% of a shift of 0.5 eV. In five defects' cells, a cutoff of 600 eV or four k-points moved r²SCAN's shifts by at most 0.01 eV, or 2% of their mean size. Between gases, such shifts were within about 5% of those of PySCF with all electrons, though each metal had only two or three gases. No larger cell was tried, and no second code has repeated a film.", "lab_check": "Against hydroxyls' measured O 1s shifts in eight crystalline hydroxides and oxyhydroxides, r²SCAN's were 14% (0.16 eV) off on average, mostly too small, which passes our bar of 25%. LAK's and HSE06's were 12% off. In amorphous InGaZnO₄, ZnGa₂O₄ and ZnAl₂O₄, seven separations of O 1s from a metal's line, less the same in that metal's own oxide, were 92% (0.23 eV) off in r²SCAN, which misses that bar, though the sources themselves scatter by 0.1 to 0.3 eV. The shifts of metal–metal bonds in GaSe and InSe had the right sign and were 33% too small, but are too few for a test. No shift at a vacancy or a hydride was checked.", "series": "XPS shifts: oxygen vacancies in amorphous In–Ga–Zn oxide (In:Ga:Zn = 10:1:1)", "cell": {"name": "cell 7, site 116", "atoms_with_no_defect": "In60 Ga6 Zn6 O105", "side_Å": 13.43, "film's_density_g/cm³": 6.57}, "charge": "+2", "metals_about_the_vacant_site_in_the_perfect_film": "In3Ga", "atoms_within_4_Å_of_the_defect_or_described_below,_by_their_numbers_in_this_cell,_xyz_in_Å": "the vacant site: 0.00 0.00 0.00; Ga 62: -2.08 -0.56 -0.56; In 11: 0.01 2.15 -0.93; O 104: -1.80 1.14 -1.15; O 74: -2.02 -1.04 1.17; In 26: -0.67 -0.22 2.68; O 171: -1.50 1.47 1.84; O 86: 0.79 2.55 0.91; O 106: 1.02 -1.29 2.34; O 99: 1.14 1.21 -2.40; O 81: -1.52 -2.06 -1.47; O 78: 3.21 -2.00 -0.86; Ga 64: 2.59 -0.39 2.90", "about_this_form": ["The film doesn't go back once this defect is undone, so its changes include a lasting rearrangement."], "atoms": [{"line": "O 1s of atom 104", "is": "the most changed O within 4 Å", "neighbours_(and_how_many_O_each_metal_has)": "Ga at 1.82 Å (4 O), In at 2.08 Å (4 O), In at 2.17 Å (5 O)", "from_the_defect_Å": 2.42, "in_the_perfect_film": "Ga at 1.85 Å (5 O), In at 2.08 Å (5 O), In at 2.11 Å (5 O)", "moved_from_there_Å": 0.29, "initial-state_shift_in_r²SCAN_eV": 0.42, "of_which_the_change_from_the_perfect_film_eV": 0.6, "shift_with_the_hole_eV": {"r²SCAN": 0.62, "LAK": 0.65, "HSE06": 0.64}}, {"line": "Ga 2p of atom 62", "is": "the most changed metal within 4 Å", "neighbours": "O at 1.80, 1.82, 1.84 and 1.94 Å; nearest metal In at 3.01 Å", "from_the_defect_Å": 2.23, "in_the_perfect_film": "O at 1.84, 1.85, 1.86, 2.01 and 2.21 Å; nearest metal In at 3.06 Å", "moved_from_there_Å": 0.26, "initial-state_shift_in_r²SCAN_eV": 0.36, "of_which_the_change_from_the_perfect_film_eV": 0.33, "shift_with_the_hole_eV": {"r²SCAN": 0.38, "LAK": 0.37, "HSE06": 0.39}}], "other_atoms_within_4_Å": {"columns": "the atom (and its neighbours), its distance from the defect in Å, its initial-state shift in r²SCAN, and the change in that from the perfect film, in eV", "rows": ["In 11 (4 O, was 5 O) 2.34 0.09 0.27", "O 74 (In2Ga, was In3Ga) 2.56 0.05 -0.04", "In 26 (5 O, was 6 O) 2.77 0.02 -0.19", "O 171 (In3) 2.80 -0.16 -0.02", "O 86 (In3) 2.82 -0.29 0.16", "O 106 (In2Ga) 2.86 0.26 0.11", "O 99 (In3, was In4) 2.92 -0.07 -0.02", "O 81 (In3Ga) 2.95 0.56 0.03", "O 78 (In4) 3.88 0.27 0.16", "Ga 64 (4 O, was 5 O) 3.91 -0.26 0.12"]}, "initial-state_shifts_in_r²SCAN_of_the_cell's_104_O": {"mean_change_from_the_perfect_film_of_the_8_within_4_Å_eV": 0.12, "greatest_eV": {"here": 0.96, "at_the_same_sites_in_the_perfect_film": 0.99}, "number_over_+0.8_eV": {"here": 2, "at_the_same_sites_in_the_perfect_film": 1}}, "rough_addition_to_the_shifts_beside_the_defect_if_it_were_alone,_with_no_background_or_free_carriers,_as_a_point_charge_in_the_film's_calculated_static_permittivity_eV": 0.34, "mean_seconds_for_one_hole_on_16_vCPUs,_with_the_last_two_starting_from_r²SCAN's_orbitals": {"the start in PBEsol": 298, "r²SCAN": 482, "LAK": 808, "HSE06": 3222}, "run_times": ["r²SCAN ground state, with core levels and field gradients, in VASP, 2 runs (176 to 177 atoms): 630 to 959 s each on 16 vCPUs (AMD EPYC).", "single points with a core hole in r²SCAN, then LAK, then HSE06, in VASP, 2 runs (176 atoms): 3,979 to 5,644 s each on 16 vCPUs (AMD EPYC).", "LAK ground state, with core levels and field gradients, in VASP (176 atoms): 863 s on 16 vCPUs (AMD EPYC).", "HSE06 ground state, with core levels and field gradients, in VASP (176 atoms): 3,459 s on 16 vCPUs (AMD EPYC)."]}